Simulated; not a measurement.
{"capacitor": "A film of polar (Pca2₁) ZrO₂ (001), 8 cation planes thick, at the polar bulk's lattice, between C-ended TiC(111) electrodes", "model": "It's a periodic stack at 0 K, which starts as one domain with abrupt, coherent interfaces, though the search may move their outermost anions. One slab of the electrode joins the film's top to the next image's bottom, which shorts the capacitor. The cell's area is 80.0 Å², each plane has 6 of the film's cations, and the electrodes are strained onto it. Unless a change is named, the film starts stoichiometric, with each face ending in half of a plane of O, one for each outermost cation. Polarisation is counted from the cubic fluorite's, with every O kept between its two planes of cations.", "method": "Plane-wave PAW DFT in VASP 6.6.1 at 520 eV, with 2 irreducible k-points, Gaussian smearing of 0.15 eV and no spin. For each face the learned potential PET-MAD proposed structures, from a basin-hopping search of the registry and the outermost atoms' places, at one orientation of the electrode. Where it found several low ones, they were ranked by three DFT steps each, in a film of 6 cation planes whose middle was held as in the bulk. The whole stack's atoms and its third cell vector were then relaxed in r²SCAN+rVV10, with PET-MAD proposing the steps. Every other method is a single point on that structure. A barrier is the distance from the Fermi level to the film's band edge, extrapolated to its outermost cations along the straight line of the electrostatic potential at its middle's atoms, whose slope is the field. In a polar (001) fluorite that line is fitted with a tail from each face, which falls to 31% a plane, so its field is the one that the middle would have without the faces' distortions. r²SCAN+rVV10's edges are those of a crystal that repeats the film's middle, on a Γ-centred mesh and without spin–orbit coupling. Each other method's edges are those, moved by its difference from r²SCAN+rVV10 in the bulk. r²SCAN+rVV10, PBEsol, LDA and RPBE, whose gaps are too small, are each self-consistent in the whole stack. The values with HSE06's edges keep r²SCAN+rVV10's potential and Fermi level in the stack. The polarisation is the Berry phase of the crystal that repeats the middle, and the displacement field adds the electrons' response to the film's field, by PBEsol's optical permittivity. A layer's offset is null where it lacks a fifth or more of the bulk's anions. A contact is a pair within 1.2 times the sum of its covalent radii, and isn't a bond where anions lie between two metals.", "known_errors": "These ideal interfaces miss our marks against measured ones, which are rough, oxidised and full of defects. Our 52 barriers with HSE06's edges are a mean of 0.6 eV (28%) off, counting three that we couldn't calculate as wholly wrong, and their changes between electrodes 0.47 eV (94%), with 71% of signs right. In GaN the Fermi level always came out too near the valence band, by up to 1.2 eV. In our own tests, HSE06 in the whole stack differed from its edges alone by a mean of 0.15 eV, and by up to 0.7 (25%). An electrode twice as thick moved two stacks' barriers by up to 0.07 eV (3%), and Quantum ESPRESSO matched VASP's PBEsol barriers to a mean of 0.01 eV (under 1%). The barriers' changes on switching also miss our mark. Eight are a mean of 0.7 eV (130%) from measured ones, which is worse than guessing no change. SrRuO₃'s screening length on BaTiO₃ is 2.1 and 3.4 times two measured ones. An electrode twice as thick moved two stacks' changes by 0.05 eV (14 and 10%). Faces of nearly the same energy can have very different barriers, and the search can miss a lower one. Between HfO₂, Hf₀.₅Zr₀.₅O₂ and ZrO₂ on one electrode, beyond the usual shift between those films, 30% of the barriers differed by over 0.25 eV (14% of their mean), and the worst by 2.5 eV, which can reverse the change on switching. So such a difference may come from the face that was found, and not from the film or electrode.", "numerical_checks": "The relaxation took 12 DFT points, and left a largest force of 0.034 eV/Å. A single point with spin ended with no moment over 0.05 µB.", "doubts": ["Some of these results are doubtful; see the notes after them."], "the_film's_bulk": {"lattice": "stress-free", "atoms_in_its_cell": 12, "that_cell's_r²SCAN+rVV10_edges_A": [5.269, 5.059, 5.081], "angles_deg": [90.0, 90.0, 90.0], "gaps_eV": {"r²SCAN+rVV10": 4.39, "PBEsol": 3.83, "LDA": 3.79, "RPBE": 3.93, "TASK": 5.1, "HSE06": 5.53}, "the_polar_phase's_r²SCAN+rVV10_polarisation_across_the_film_uC_per_cm2": 54.3, "its_PBEsol_optical_permittivity": 5.43}, "the_electrodes": {"crystal": "rock-salt TiC", "face": "C-ended TiC(111)", "r²SCAN+rVV10_bulk_a_b_c_A": [4.319, 4.319, 4.319], "principal_strains_to_fit_the_film_percent": [-0.4, -0.6], "atomic_planes": 7, "atoms_in_its_first_plane": {"C": 10}}, "polarised_upwards": {"outcome": "Its middle is no longer one crystal: its layers differ, or its cells side by side do, as in domains. So no barrier or polarisation is given.", "between_the_outermost_cation_planes_A": 17.59, "r²SCAN+rVV10_cation_planes_from_the_bottom": {"height_A": [0.0, 2.46, 4.97, 7.5, 10.03, 12.56, 15.11, 17.59], "cations'_offset_above_their_layer's_anions_A": [null, 0.41, 0.45, 0.48, 0.49, 0.48, 0.48, null], "that_offset_in_the_bulk_A": [0.29, 0.29, 0.29, 0.29, 0.29, 0.29, 0.29, 0.29], "states_at_the_Fermi_level_per_eV_and_cation": [0.044, 0.003, 0.00021, 1.9e-05, 2e-05, 0.00027, 0.0046, 0.063], "nearest_phase_of_each_pair_of_neighbouring_layers": ["polar upwards", "polar upwards", "polar upwards, but distorted", "polar upwards, but distorted", "polar upwards, but distorted", "polar upwards, but distorted", "polar upwards, but distorted"], "cations'_mean_Bader_charge_e": [2.59, 2.68, 2.68, 2.68, 2.68, 2.68, 2.67, 2.46]}, "r²SCAN+rVV10_structure": {"formula": "O96Zr48C40Ti30", "cell_A": [[5.269, 0.0, 0.0], [0.0, 15.177, 0.0], [-1.12, 0.34, 28.917]], "only_these_atoms_are_printed": "those from 0.7 Å inside the outermost cations' planes to 3.7 Å outside"}}, "notes_on_the_results": {"doubts": ["In this stack, the film didn't keep its starting state throughout. Its middle is no longer one crystal: its layers differ, or its cells side by side do, as in domains. So no barrier or polarisation is given.", "In this stack, the bottom electrode's plane 1, counted from the film, rearranged, with atoms 1.5 Å (rms) from its crystal's sites.", "In this stack, the top electrode's plane 1, counted from the film, rearranged, with atoms 1.3 Å (rms) from its crystal's sites.", "In this stack, the bottom face reacted in the search and isn't abrupt, as the electrode took 4 of the film's O in each cell, against 6 of its cations in a plane.", "In this stack, the top face reacted in the search and isn't abrupt, as the electrode took 3 of the film's O in each cell, against 6 of its cations in a plane."]}, "run_times": ["r²SCAN+rVV10 relaxation of the film's bulk crystal in VASP (12 atoms): 608 s on 32 vCPUs (AMD EPYC).", "r²SCAN+rVV10, PBEsol, LDA, RPBE, TASK band edges of the film's bulk crystal in VASP (12 atoms): 92 s on 32 vCPUs (AMD EPYC).", "HSE06 band edges of the film's bulk crystal in VASP (12 atoms): 2,387 s on 32 vCPUs (AMD EPYC).", "r²SCAN+rVV10 Berry phases and PBEsol optical permittivity of the film's bulk crystal in VASP (12 atoms): 736 s on 32 vCPUs (AMD EPYC).", "r²SCAN+rVV10 relaxation of an electrode's bulk crystal in VASP (8 atoms): 642 s on 16 vCPUs (AMD EPYC).", "search for an interface's structure with the learned potential PET-MAD, 2 runs (142 atoms): 784 to 1,100 s each on 32 vCPUs (AMD EPYC, Intel Xeon).", "first relaxation of a capacitor with the learned potential PET-MAD, 8 runs (178 to 214 atoms): 16 to 27 s each on 8 vCPUs (Intel Xeon).", "r²SCAN+rVV10 relaxation of a capacitor in VASP, with steps from PET-MAD, 10 runs (178 to 214 atoms): 1,781 to 10,241 s each on 32 vCPUs (AMD EPYC, Intel Xeon).", "r²SCAN+rVV10 single point of a capacitor in VASP, with Bader charges by critic2 (214 atoms): 1,509 s on 32 vCPUs (Intel Xeon).", "PBEsol, LDA, RPBE single points of a capacitor in VASP (214 atoms): 1,815 s on 32 vCPUs (Intel Xeon).", "PBEsol single point of a capacitor in VASP (214 atoms): 2,215 s on 32 vCPUs (AMD EPYC).", "r²SCAN+rVV10 single point of a capacitor with spin in VASP (214 atoms): 3,972 s on 32 vCPUs (AMD EPYC).", "TASK single point of a capacitor in VASP (214 atoms): 1,765 s on 32 vCPUs (Intel Xeon).", "fit of a crystal to the film's middle: 2 s on 32 vCPUs (Intel Xeon)."]}